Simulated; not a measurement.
{"formula": "BaCaIrGa", "space_group": "R3m", "property": "one free layer's structure and bands, and the energy to peel it off the crystal", "method": {"name": "r²SCAN+rVV10", "program": "dft", "known_error": "In our tests its exfoliation energies lay within the wide scatter of measurements for three crystals and 35% under the one measurement for a fourth, and of gapless layers only graphene has been compared, whose work function it put 0.3 eV too low."}, "notes": ["The layer is polar, so its work functions are for its lower face and then its upper one, by the heights in its structure.", "The layer's values leave out spin–orbit coupling.", "The layer was relaxed with about 14 Å of vacuum between its images, keeping its symmetry, and wasn't tested for distortions or unstable vibrations. Its cell is converged to about 0.3% by its stress, with any steps made between relaxations in fixed cells.", "The space group and the ground state are the bulk crystal's, as are the sizes of the errors in the later notes, though their warnings about the method hold for the layer too."], "caution": "Some of these results are doubtful; see the notes after them.", "structure": {"free_layer": {"layer_group_in_its_standard_setting": "p3m1", "cell": {"a": 4.357, "b": 4.357, "gamma": 120.0}, "columns": ["element", "x", "y", "height_Å"], "atoms": [["Ba", 0.0, 0.0, -1.92], ["Ca", 0.0, 0.0, 1.92], ["Ir", 0.6667, 0.3333, 0.197], ["Ga", 0.3333, 0.6667, 0.246]], "relaxed_in": "r²SCAN+rVV10"}, "bulk_crystal": {"cell": {"a": 4.308, "c": 23.859}, "sites": [["Ba", "3a", 0, 0, 0], ["Ca", "3a", 0, 0, 0.169], ["Ir", "3a", 0, 0, 0.7595], ["Ga", "3a", 0, 0, 0.4278]], "relaxed_in": "r²SCAN+rVV10", "starting_structure": "a calculated one from the Alexandria database"}}, "values": {"exfoliation_energy_meV_per_Å2": 37.2, "exfoliation_energy_meV_per_atom": 150, "layer_band_gap_eV": 0.0, "layer_work_function_eV": [2.79, 2.62], "layer_step_in_vacuum_level_eV": 0.17, "layer_magnetic_order": "none", "layer_thickness_between_outermost_nuclei_Å": 3.84, "layer_strain_when_freed_percent": 1.1, "layer_spacing_in_the_crystal_Å": 7.95, "shortest_contact_between_layers_Å": 4.64}, "ground_state": {"method": "r²SCAN+rVV10", "program": "dft", "energy_above_hull_meV_per_atom": 61, "magnetic_order": "none"}, "notes_on_the_results": {"notes": ["Those differ slightly, which adds to the error of any difference between the runs, and can by itself fail a check.", "The layer's bands touch or nearly do, so in this method any gap is under 0.05 eV.", "The shortest contact between the crystal's layers is Ba–Ca, which may be partly a chemical bond, unlike those in the van der Waals crystals of our tests.", "The remaining notes are on the crystal's structure and ground state.", "Spin–orbit coupling takes the ground state's density of states at the Fermi level from 0.60 to 0.45 per eV per atom. So large a change may come from a sharp peak, and is then unreliable."]}, "run_times": {"this_property": ["r²SCAN+rVV10 single point, 3 runs (4 atoms, 1,521 k-points): 40 to 56 s each on 4 vCPUs (AMD EPYC), summing to 2.5 min.", "r²SCAN+rVV10 single point (4 atoms, 1,521 k-points): 20 s on 16 vCPUs (AMD EPYC).", "r²SCAN+rVV10 single point, 4 runs (4 atoms, 169 k-points, cell with vacuum): from 16 s to 82 s (spin-polarised) on 4 vCPUs (AMD EPYC), summing to 3.3 min.", "r²SCAN+rVV10 relaxation in a fixed cell, 3 runs (4 atoms, 169 k-points, cell with vacuum): from 38 s (3 steps) to 49 s (4 steps) on 4 vCPUs (AMD EPYC), summing to 2.2 min.", "r²SCAN+rVV10 single point with band energies (4 atoms, 169 k-points, bands at 111 k-points, cell with vacuum): 17 s on 16 vCPUs (AMD EPYC).", "Together these used 42 vCPU-minutes."]}}